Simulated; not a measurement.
{"property": "capture of carriers at a defect's level", "host": "4H-SiC", "formula": "SiC", "space_group": "P6_3mc", "defect": "Al on a site of Si next to an interstitial F", "symbol": "Al_Si–F_i", "level": "(0/-1)", "lies_on": "the hexagonal site of Si", "method": "Every value is calculated by DFT, and not measured, in our plane-wave PAW DFT code. Each is under its method's name: the screened hybrid HSE06; DD-r²SCAN, which is r²SCAN with a share of 1/ε∞ = 0.151 of unscreened exact exchange; the middle-range hybrid HISS; or plain r²SCAN, whose gap is too narrow. The cell has 160 sites, on r²SCAN's lattice, with a shifted 2×2×2 k-mesh and smooth cutoffs centred on 510 eV (HSE06 and HISS) and 570 eV (DD-r²SCAN and r²SCAN). Each charge's start came from a search of many sites, shapes and spins in r²SCAN and HSE06, on an earlier build. HSE06 relaxed those starts. To find two states that a downhill path joins, one charge's structure is then given the other charge and relaxed. Each method relaxed both states at those spins, and followed each along the line through the minima, with closed shells kept unpolarised. Lower electronic states were searched for at both minima's structures, and not at the other points. The points take a looser SCF tolerance than the default, which moved a test's energy by under 0.2 meV. Where the carrier leaves its orbital on the defect, the difference of the two curves is extended as a straight line. Levels have Kumagai and Oba's correction (Phys. Rev. B 89, 195205), and count from that method's own band edges. The ions beyond the cell are added, as a second vibration that a point charge displaces, to the relaxation energies, Huang–Rhys factors, light, barriers and cross-sections. Cross-sections follow Alkauskas, Yan and Van de Walle (Phys. Rev. B 90, 075202), on each method's anharmonic curves. All take HSE06's electron–phonon coupling with the bands within 26 meV of the edge, uncorrected for the cell's charge, and a point charge's Sommerfeld factor at HSE06's harmonic mean mass. That analysis is by our own code. There is no spin–orbit coupling, dispersion term, vibrational entropy or narrowing of the gap by vibrations.", "lab_check": {"result": "This kind missed most of the marks that were set before it was compared with measurements. Only its levels passed. The figures are HSE06's, mostly for Si, Ge and GaN, and no gate oxide or silicon nitride was checked.", "levels": "Passed in HSE06 and DD-r²SCAN, and missed in the other two. 55 of 57 were found, and missed by 0.13 eV on average (10% of the gap), and by up to 0.67. DD-r²SCAN's missed by 0.13, HISS's by 0.18 and r²SCAN's by 0.28. Differences within a host missed by 0.14 eV, which is 90% of their mean size, though those over 0.2 eV had the right sign in 93% of pairs. The only three in oxides (Ga₂O₃ and ZnO) were all about 0.4 eV too shallow (34 to 71% of their depth). HSE06's gaps of GaN and AlN are 8% too narrow, and the other hybrids' 5 to 16% too wide. Oxides' gaps may be further off.", "relaxation_energies": "Missed. 20 were too large by 0.17 eV on average (53% of the measured mean), as an offset and not a factor, and the other hybrids' were larger still. In GaN about 0.07 eV of that comes from how the measured ones are defined. Changes within a host were good to 28%, and those over 0.1 eV had the right sign in 96% of pairs. Ten phonon energies were 37% too low, largely as they leave out the ions beyond the cell.", "light": "Missed. All 16 energies were too low, by 0.45 eV on average (17%; DD-r²SCAN's missed by 12% and HISS's by 11%) and by up to 1.3 in ZnO, though changes over 0.2 eV within a host all had the right sign. Ten widths in GaN were within 11% on average, but their order was unreliable.", "cross_sections": "Missed badly. 30 of 44 got a value. The 16 that release under three times their relaxation energy were off by a median factor of 10, and by up to 10⁵. The other 14 were off by a median factor of about 6,000, and by up to 10¹⁰ or more, nearly all too low, as were all 7 at attractive centres.", "barriers": "Missed. The cross-sections' own had a value for only 11, which missed by 0.02 eV on average, or as much as their size. Of the 16 classical barriers on the curves, 8 were under 0.1 eV, and the rest were 0.12 to 2.3 eV. So a high barrier or a small cross-section here doesn't show that the real capture is slow."}, "known_error": "A random sample, of 69 levels of 25 defects, was repeated in HSE06 in a cell about twice as large, at one k-point. In gaps over 2 eV the levels moved by 0.3% of the gap on average, the relaxation energies by 1.5% of their mean and the barriers by 5% of theirs. In narrower gaps those were 1.3%, 7% and 27%, the last mostly in a few cases. Cross-sections typically moved under twofold, but at worst by over 10⁵ (in Ge). By the later, fuller set of those repeats, about one in nine distances between the minima, and one in seven Huang–Rhys factors, moved by 10% or more. Searching 26 crossings in all coordinates changed their barriers by about 20% of their mean, and lowered 5 by over 0.1 eV. In a small cell, VASP's HSE06 repeated 172 sums of the two relaxation energies to 0.3% of their mean in the wider gaps, and to 0.5% in the narrower. In one more it ended in another electronic state, and was 55% higher. A barrier that rests on an extended curve is rough. Searching 61 defects again, with three times the random moves, found a lower state at 7 of their 183 stable charges (4%).", "definitions": "Q is the mass-weighted distance along the straight line from the higher charge's minimum (x = 0) to the lower's (x = 1). A charge's relaxation energy is its energy at the other's structure above its own minimum. Its phonon energy is from the cell's curvature along Q about that minimum, and its Huang–Rhys factor counts the phonons in its relaxation. A barrier on the curves is the least classical energy at which the two states meet, with the carrier at its band's edge. Tunnelling or a crossing off the line can make a real activation energy far lower, and a repulsive centre's field adds to it. Marcus's is (released − λ)²/4λ, for the mean relaxation energy λ, where the two are within twofold. A capture is inverted if it releases more than the final charge's relaxation energy. Light's energies are vertical ones, between the level and that band's edge. They're given where they lie in the gap and both charges keep the carrier on the defect, and don't show that it glows. A width is at half height, for a Gaussian. It takes one vibration along the line for all those in the cell, and so is narrower than they would give wherever soft and stiff ones both take part. A cross-section is for direct capture by many phonons alone, into one final structure, and is the coefficient over √(3kT/m), with the density-of-states mass. It leaves out capture through excited or hydrogen-like states, other vibrations, Auger capture and light, so a real one can be far larger. The carrier is taken to be in its band, though many oxides trap holes by themselves. A host's atom between the sites, with an empty site beside it, has sometimes just swung aside by about 1 Å, with its bonds whole. A small v is a vacancy.", "notes_with_values_in_HSE06_unless_they_name_another_method": ["Some of these results are doubtful; see the notes after them."], "band_gap_eV": {"HSE06": 3.14, "DD-r²SCAN": 3.5, "HISS": 3.68, "r²SCAN": 2.61}, "level_above_valence_band_eV": {"HSE06": 1.96, "DD-r²SCAN": 1.92, "HISS": 2.28, "r²SCAN": 1.35}, "distance_between_the_minima_u½Å": {"HSE06": 7.28, "DD-r²SCAN": 7.15, "HISS": 7.61, "r²SCAN": 7.18}, "longest_move_of_an_atom_Å": {"HSE06": 1.51, "DD-r²SCAN": 1.49, "HISS": 1.61, "r²SCAN": 1.48}, "part_of_each_relaxation_energy_from_ions_beyond_the_cell_eV": 0.09, "states": [{"charge": 0, "net_spin_μB": 0, "structure_in_HSE06": "One F lies 0.97 Å from a 4-fold site of C, with 1 C at 1.44 Å and 1 Al at 1.70 Å. One Al lies 0.65 Å from a 4-fold site of Si, with 1 F at 1.70 Å and 3 C at 1.91 to 1.95 Å. Those two atoms are 1.70 Å apart.", "relaxation_energy_eV": {"HSE06": 1.96, "DD-r²SCAN": 1.86, "HISS": 2.25, "r²SCAN": 1.46}, "phonon_energy_meV": {"HSE06": 34, "DD-r²SCAN": 34, "HISS": 36, "r²SCAN": 34}, "Huang_Rhys_factor": {"HSE06": 55.0, "DD-r²SCAN": 52.0, "HISS": 61.0, "r²SCAN": 41.0}}, {"charge": -1, "net_spin_μB": 1, "structure_in_HSE06": "One F lies between the sites, with 1 Al at 1.77 Å, 2 Si at 1.82 to 2.05 Å and 5 C at 2.21 to 2.34 Å. One Al lies on a 4-fold site of Si, with 1 F at 1.77 Å and 4 C at 1.94 to 2.45 Å. Those two atoms are 1.77 Å apart.", "relaxation_is_a_rough_one_from_an_extended_curve_in": "HSE06, DD-r²SCAN, HISS and r²SCAN", "relaxation_energy_eV": {"HSE06": 4.09, "DD-r²SCAN": 3.75, "HISS": 4.88, "r²SCAN": 3.85}, "phonon_energy_meV": {"HSE06": 42, "DD-r²SCAN": 43, "HISS": 44, "r²SCAN": 41}, "Huang_Rhys_factor": {"HSE06": 97.0, "DD-r²SCAN": 87.0, "HISS": 110.0, "r²SCAN": 92.0}}], "electron_capture": {"reaction": "Al_Si–F_i(0) + e⁻ → Al_Si–F_i(-1)", "centre": "neutral", "energy_released_eV": {"HSE06": 1.18, "DD-r²SCAN": 1.59, "HISS": 1.4, "r²SCAN": 1.26}, "barrier_rests_on_an_extended_curve_in": "HSE06, DD-r²SCAN, HISS and r²SCAN", "absorbed_light_that_frees_the_carrier_eV": {"DD-r²SCAN": 3.45, "HISS": 3.65}, "no_cross_section": "No usable electron–phonon coupling was obtained."}, "hole_capture": {"reaction": "Al_Si–F_i(-1) + h⁺ → Al_Si–F_i(0)", "centre": "attractive", "energy_released_eV": {"HSE06": 1.96, "DD-r²SCAN": 1.92, "HISS": 2.28, "r²SCAN": 1.35}, "barrier_on_the_curves_eV": {"HSE06": 0.0, "DD-r²SCAN": 0.01, "HISS": 0.0, "r²SCAN": 0.03}, "emitted_light_eV": {"DD-r²SCAN": 0.05}, "no_cross_section": "No usable electron–phonon coupling was obtained."}, "agreement_between_methods": {"the_level_lies": {"in the gap's upper half": "HSE06, DD-r²SCAN, HISS and r²SCAN"}, "the_lower_barrier_on_the_curves_is": {"the hole's": "HSE06, DD-r²SCAN, HISS and r²SCAN"}, "the_electron's_capture_is": {"not inverted": "HSE06, DD-r²SCAN, HISS and r²SCAN"}, "the_hole's_capture_is": {"not inverted": "HSE06 and r²SCAN", "inverted": "DD-r²SCAN and HISS"}, "range_of_λ_among_the_hybrids_as_percent_of_its_mean": 24}, "atoms_in_HSE06": {"orbital_that_takes_the_carrier": "By Löwdin's projections at x = 0.5 and one k-point, which can make like atoms differ, it has 53% on C1 (mostly p) and 13% on F1 (mostly p), and 6% on the half of the atoms that is furthest from the defect.", "bonds_and_near_distances_that_change_most_Å_from_0_to_-1": ["Si3–F1 3.001 → 2.049", "C1–F1 1.442 → 2.208", "Si2–F1 2.458 → 1.824", "C1–Al1 3.044 → 2.449", "C2–Al1 1.909 → 1.989", "F1–Al1 1.697 → 1.766"], "columns": "atom | place at x = 0, in Å from the defect's middle | move to x = 1, in Å | moments at x = 0 and 1, in μB | Bader charges likewise", "nearest_atoms": ["Al1 | -0.57 -0.48 0.41 | 0.36 0.23 -0.16 | 0.00 0.06 | 2.42 2.39", "C1 | 1.91 0.96 -0.62 | -0.09 -0.13 0.01 | 0.00 0.49 | -1.56 -2.32", "C2 | -0.07 -0.20 2.24 | 0.03 -0.06 0.00 | 0.00 0.01 | -2.93 -2.87", "C3 | -0.09 -2.12 -0.46 | 0.07 0.08 -0.02 | 0.00 0.03 | -2.93 -2.91", "C4 | -1.81 0.74 -0.46 | 0.05 -0.02 -0.08 | 0.00 0.01 | -2.90 -2.89", "Si1 | 1.62 0.78 -2.48 | -0.11 -0.07 0.07 | 0.00 0.05 | 2.88 2.88", "Si2 | 1.60 2.63 0.18 | -0.09 -0.11 0.01 | 0.00 0.02 | 2.87 2.92", "Si3 | -1.60 2.46 0.19 | 0.03 0.01 -0.03 | 0.00 0.00 | 2.86 2.87", "C5 | 3.14 1.66 -3.04 | -0.07 -0.04 0.05 | 0.00 0.05 | -2.89 -2.83", "C6 | 4.64 0.74 -0.46 | -0.02 -0.02 0.01 | 0.00 0.05 | -2.86 -2.83"]}, "curves_in_HSE06": {"columns": "x | Q in u½Å | the cell's energy in eV above its own minimum, of Al_Si–F_i(0) | of Al_Si–F_i(-1). Brackets mark a point that the curve leaves out, as one charge's electrons are changing their state there or before it, and a dash one that wasn't obtained.", "points": ["-0.57 | -4.16 | 2.611 | (4.088)", "-0.43 | -3.13 | 1.422 | (2.942)", "-0.29 | -2.08 | 0.608 | (2.148)", "-0.13 | -0.98 | 0.134 | (1.688)", "0.00 | 0.00 | 0.000 | (1.562)", "0.10 | 0.73 | 0.077 | (1.642)", "0.20 | 1.46 | 0.304 | (1.865)", "0.30 | 2.18 | 0.642 | (2.176)", "0.40 | 2.91 | 1.010 | (2.222)", "0.50 | 3.64 | 1.320 | 1.911", "0.60 | 4.37 | 1.528 | 1.426", "0.70 | 5.10 | 1.643 | 0.894", "0.80 | 5.82 | 1.707 | 0.427", "0.90 | 6.55 | 1.766 | 0.111", "1.00 | 7.28 | 1.869 | 0.000", "1.11 | 8.10 | 2.115 | 0.148", "1.23 | 8.93 | (2.580) | 0.606", "1.34 | 9.78 | (3.355) | 1.416", "1.46 | 10.62 | (4.483) | 2.618"]}, "host_crystal": {"primitive_cell_Å": ["3.0779 0.0000 0.0000", "-1.5390 2.6655 0.0000", "0.0000 0.0000 10.0772"], "supercell_matrix": [[0, 4, 0], [2, -1, -1], [-5, -2, 0]], "nearest_image_Å": 12.3, "means_over_directions_in_r²SCAN": {"optical_permittivity": 6.64, "static_permittivity": 10.0, "mean_longitudinal_optical_phonon_meV": 121}, "masses_of_one_band_and_valley_in_HSE06": {"electron": {"density_of_states": 0.35, "harmonic_mean": 0.34}, "hole": {"density_of_states": 1.6, "harmonic_mean": 0.68}}}, "notes_on_the_results": {"notes_with_values_in_HSE06_unless_they_name_another_method": ["This Al_Si–F_i(0) lies 0.23 eV above the lowest that was found at that charge, which lies on the quasi-cubic site of Si. The level between the two charges' lowest states, which needs a change of site, is at 2.19 eV from the valence band's edge.", "At the other charge's structure Al_Si–F_i(0) has a lower electronic state than the one whose values are given: by 0.10 eV in DD-r²SCAN (net spin 0 μB) and 0.14 eV in r²SCAN (net spin 0.5 μB).", "Al_Si–F_i(-1) is never the lowest charge (a negative U), by at least 0.55 eV: 0 and -2 are equal at 1.64 eV from the valence band's edge, though their lowest states and its own aren't all on one kind of site.", "In HSE06, HISS and r²SCAN the curves leave out one or more points at or between the minima, from where the energy or slope breaks from their trend, so barriers beyond that are less sure.", "In HSE06, DD-r²SCAN, HISS and r²SCAN an atom moves by over 0.6 Å, so one straight vibration describes the change only roughly."]}, "run_times": ["HSE06 relaxation and search for lower electronic states in our DFT code, 4 runs (161 atoms): 25 to 37 s each on one H100.", "HSE06 in our DFT code: both charges' relaxations, the points of both curves, and the searches for lower electronic states (161 atoms): 306 s on one H100.", "HSE06 relaxation of the perfect supercell, and band edges in the primitive cell, in our DFT code (160 atoms): 17 s on one H200.", "HSE06 electron–phonon couplings with the band edges in our DFT code (161 atoms): 101 s on one H100.", "DD-r²SCAN in our DFT code: both charges' relaxations, the points of both curves, and the searches for lower electronic states (161 atoms): 457 s on one H100.", "DD-r²SCAN relaxation of the perfect supercell, and band edges in the primitive cell, in our DFT code (160 atoms): 17 s on one H200.", "HISS in our DFT code: both charges' relaxations, the points of both curves, and the searches for lower electronic states (161 atoms): 498 s on one H100.", "HISS relaxation of the perfect supercell, and band edges in the primitive cell, in our DFT code (160 atoms): 24 s on one H200.", "r²SCAN in our DFT code: both charges' relaxations, the points of both curves, and the searches for lower electronic states (161 atoms): 2,085 s on 32 vCPUs (AMD EPYC 9755).", "r²SCAN relaxation of the perfect supercell, and band edges in the primitive cell, in our DFT code (160 atoms): 28 s on 32 vCPUs (AMD EPYC)."]}